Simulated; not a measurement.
{"formula": "Zr3TiZn8", "space_group": "P3m1", "property": "plasma frequency and Fermi velocity", "method": {"name": "r²SCAN", "program": "The DFT code and BoltzTraP2 26.3.1", "known_error": "In our tests on 28 metals, its plasma frequencies missed the measured ones by 13% in the median and were mostly too high, most of all in the magnets Fe and FeSn, at 1.7 and 2.6 times the measured."}, "notes": ["BoltzTraP2 interpolated the bands from 949 irreducible k-points. The sums over the Fermi surface are at 300 K, without spin–orbit coupling. The plasma frequency is Drude's, unscreened. All electrons are taken to have one mean free path λ, which isn't calculated. Correlations that make electrons heavier are left out.", "These are the figures of the magnetic order that is given, and can change much with that order.", "The remaining notes are on the crystal's structure and ground state.", "r²SCAN can give a metal moments that are too large, or that the real one lacks, and can choose the wrong order."], "caution": "The crystal's structure or ground state is in some doubt; see the notes after the results.", "structure": {"cell": {"a": 5.179, "c": 8.34}, "sites": [["Zr", "1a", 0, 0, 0], ["Zr", "1a", 0, 0, 0.3718], ["Zr", "1b", "1/3", "2/3", 0.5094], ["Ti", "1b", "1/3", "2/3", 0.8724], ["Zn", "1c", "2/3", "1/3", 0.44], ["Zn", "1c", "2/3", "1/3", 0.939], ["Zn", "3d", 0.4952, 0.5048, 0.1868], ["Zn", "3d", 0.8374, 0.1626, 0.6908]], "relaxed_in": "r²SCAN", "starting_structure": "a calculated one from the Alexandria database"}, "values": {"plasma_frequency_eV": 3.18, "rms_fermi_velocity_1e5_m_per_s": 3.58, "resistivity_times_mean_free_path_1e-16_ohm_m2": 19.0, "lowest_plasma_frequency_eV": 3.15, "highest_plasma_frequency_eV": 3.23, "resistivity_times_mean_free_path_along_best_axis_1e-16_ohm_m2": 17.0, "resistivity_times_mean_free_path_along_worst_axis_1e-16_ohm_m2": 20.1, "spin_polarisation_of_current_percent": -8}, "ground_state": {"method": "r²SCAN", "program": "dft", "energy_above_hull_meV_per_atom": 8, "magnetic_order": "ferromagnetic"}, "notes_on_the_results": {"notes": ["The plasma frequency is 3.15 eV in the ab plane and 3.23 along c, with a root mean square of 3.18.", "The resistivity times λ is 20.1 × 10⁻¹⁶ Ω m² in the ab plane and 17.0 along c, with a harmonic mean of 19.0.", "The mean plasma frequency is 2.15 eV for the majority spin and 2.34 eV for the minority spin, which add in squares. In these sums the two spins have 0.21 and 0.28 states per eV and atom, with root-mean-square velocities of 3.72 and 3.48 × 10⁵ m/s. With one relaxation time, the current's spin polarisation is 8%, in favour of the minority spin.", "The remaining notes are on the crystal's structure and ground state.", "Another structure of this formula, one from the Materials Project in space group R3m, lies 6 meV per atom below the crystal."]}, "run_times": {"this_property": ["r²SCAN single point with band energies, 7 runs (12 atoms, 576 k-points, spin-polarised): from 24 s (bands at 54 k-points) to 1.8 min (bands at 949 k-points) on 16 vCPUs (AMD EPYC), summing to 7.5 min.", "BoltzTraP2, band interpolation and Boltzmann transport, 4 runs (12 atoms): from 5 s (18 bands, 54 irreducible k-points) to 9 s (17 bands, 949 irreducible k-points) on 4 vCPUs (Intel Xeon), summing to 25 s.", "Together these used 2.0 vCPU-hours."]}}